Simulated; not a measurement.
{"formula": "GdB6", "space_group": "Pm-3m", "property": "formation and cohesive energy", "units": {"formation energy": "eV per atom", "cohesive energy": "eV per atom"}, "notes": ["The measured volume is a single paper's, mostly at room temperature, and other papers' can differ from it by 1 or 2%.", "These energies are for 0 K, without zero-point motion, and without spin–orbit coupling unless their method names it.", "The starting structure is a measured one from the Crystallography Open Database, with 7 atoms in the primitive cell.", "Each ground state has the lowest of a few collinear magnetic orders, which needn't be the real crystal's.", "A method without structure_from relaxed the crystal itself. Its time sums all of its runs on this crystal, with any search of magnetic orders. A method with structure_from starts from that ground state, whose runs its time leaves out, and so does one with relaxed_again_from, which then relaxes the crystal by its own method. Runs on elements and free atoms, which many crystals share, are mostly left out too. Machines differ, so like runs' times can differ severalfold. K-points are counted before symmetry."], "calculated": {"the local density approximation": [{"method": "LDA", "program": "our DFT code", "notes": ["Its PAW files were made for PBE, and in tests two programs' LDA formation energies typically differed by 0.01 eV per atom, and by 0.02 in oxides."], "values": {"formation energy": -0.465}, "volume_above_measured_percent": -4.3, "magnetic_order": "antiferromagnetic", "vCPU_hours": 0.17, "longest_run": "Our DFT code, LDA single point (14 atoms, 686 k-points, spin-polarised): 47 s on 4 vCPUs (Intel Xeon)", "notes_on_the_results": {"notes": ["Its formation energy is from hcp Gd (space group P6_3/mmc, antiferromagnetic in LDA, unlike the real metal) and α-rhombohedral B (space group R-3m)."]}}], "GGAs": [{"method": "AM05", "program": "VASP 6.6.1", "values": {"formation energy": -0.451}, "volume_above_measured_percent": -1.8, "magnetic_order": "antiferromagnetic, undecided", "notes_on_the_results": {"notes": ["Its formation energy is from hcp Gd (space group P6_3/mmc, antiferromagnetic in AM05, unlike the real metal) and α-rhombohedral B (space group R-3m)."]}}, {"method": "BLYP", "program": "our DFT code", "values": {"formation energy": -0.482}, "volume_above_measured_percent": 2.2, "magnetic_order": "antiferromagnetic", "vCPU_hours": 0.18, "longest_run": "Our DFT code, BLYP single point (14 atoms, 686 k-points, spin-polarised): 42 s on 4 vCPUs (Intel Xeon)", "notes_on_the_results": {"notes": ["Its formation energy is from hcp Gd (space group P6_3/mmc, antiferromagnetic in BLYP, unlike the real metal) and α-rhombohedral B (space group R-3m)."]}}, {"method": "PBE", "program": "VASP 6.6.1", "values": {"formation energy": -0.463}, "volume_above_measured_percent": 0.1, "magnetic_order": "antiferromagnetic, undecided", "notes_on_the_results": {"notes": ["Its formation energy is from hcp Gd (space group P6_3/mmc, antiferromagnetic in PBE, unlike the real metal) and α-rhombohedral B (space group R-3m)."]}}, {"method": "PBE", "program": "our DFT code", "values": {"formation energy": -0.46}, "volume_above_measured_percent": 0.1, "magnetic_order": "antiferromagnetic", "vCPU_hours": 0.11, "longest_run": "Our DFT code, PBE single point (14 atoms, 686 k-points, spin-polarised): 12 s on 4 vCPUs (Intel Xeon)", "notes_on_the_results": {"notes": ["Its formation energy is from hcp Gd (space group P6_3/mmc, antiferromagnetic in PBE, unlike the real metal) and α-rhombohedral B (space group R-3m)."]}}, {"method": "PBEsol", "program": "our DFT code", "values": {"formation energy": -0.457}, "volume_above_measured_percent": -1.8, "magnetic_order": "antiferromagnetic", "vCPU_hours": 0.15, "longest_run": "Our DFT code, PBEsol single point with band energies (14 atoms, 686 k-points, bands at 163 k-points, spin-polarised): 18 s on 16 vCPUs (AMD EPYC)", "notes_on_the_results": {"notes": ["Its formation energy is from hcp Gd (space group P6_3/mmc, antiferromagnetic in PBEsol, unlike the real metal) and α-rhombohedral B (space group R-3m)."]}}, {"method": "PBEsol", "program": "VASP 6.6.1", "values": {"formation energy": -0.458}, "volume_above_measured_percent": -1.8, "magnetic_order": "antiferromagnetic, undecided", "notes_on_the_results": {"notes": ["Its formation energy is from hcp Gd (space group P6_3/mmc, antiferromagnetic in PBEsol, unlike the real metal) and α-rhombohedral B (space group R-3m)."]}}, {"method": "revPBE", "program": "our DFT code", "values": {"formation energy": -0.457}, "volume_above_measured_percent": 1.7, "magnetic_order": "antiferromagnetic", "vCPU_hours": 0.22, "longest_run": "Our DFT code, revPBE single point (14 atoms, 686 k-points, spin-polarised): 48 s on 4 vCPUs (Intel Xeon)"}, {"method": "RPBE", "program": "our DFT code", "values": {"formation energy": -0.455}, "volume_above_measured_percent": 2.2, "magnetic_order": "antiferromagnetic", "vCPU_hours": 0.25, "longest_run": "Our DFT code, RPBE single point (14 atoms, 686 k-points, spin-polarised): 57 s on 4 vCPUs (Intel Xeon)"}], "GGAs with dispersion forces": [{"method": "BEEF-vdW", "program": "VASP 6.6.1", "values": {"formation energy": -0.461}, "volume_above_measured_percent": 0.3, "magnetic_order": "antiferromagnetic, undecided", "notes_on_the_results": {"notes": ["Its formation energy is from hcp Gd (space group P6_3/mmc, antiferromagnetic in BEEF-vdW, unlike the real metal) and α-rhombohedral B (space group R-3m)."]}}, {"method": "optB86b-vdW", "program": "VASP 6.6.1", "values": {"formation energy": -0.471}, "volume_above_measured_percent": -0.4, "magnetic_order": "antiferromagnetic, undecided", "notes_on_the_results": {"notes": ["Its formation energy is from hcp Gd (space group P6_3/mmc, antiferromagnetic in optB86b-vdW, unlike the real metal) and α-rhombohedral B (space group R-3m)."]}}, {"method": "optB88-vdW", "program": "VASP 6.6.1", "values": {"formation energy": -0.483}, "volume_above_measured_percent": -0.1, "magnetic_order": "antiferromagnetic, undecided", "notes_on_the_results": {"notes": ["Its formation energy is from hcp Gd (space group P6_3/mmc, antiferromagnetic in optB88-vdW, unlike the real metal) and α-rhombohedral B (space group R-3m)."]}}, {"method": "PBE+D3", "program": "our DFT code", "values": {"formation energy": -0.48}, "volume_above_measured_percent": -2.4, "magnetic_order": "antiferromagnetic", "vCPU_hours": 0.23, "longest_run": "Our DFT code, PBE+D3 single point (14 atoms, 686 k-points, spin-polarised): 69 s on 4 vCPUs (AMD EPYC)", "notes_on_the_results": {"notes": ["Its formation energy is from hcp Gd (space group P6_3/mmc, antiferromagnetic in PBE+D3, unlike the real metal) and α-rhombohedral B (space group R-3m)."]}}, {"method": "rev-vdW-DF2", "program": "VASP 6.6.1", "values": {"formation energy": -0.466}, "volume_above_measured_percent": -0.6, "magnetic_order": "antiferromagnetic, undecided", "notes_on_the_results": {"notes": ["Its formation energy is from hcp Gd (space group P6_3/mmc, antiferromagnetic in rev-vdW-DF2, unlike the real metal) and α-rhombohedral B (space group R-3m)."]}}, {"method": "revPBE+D3", "program": "our DFT code", "values": {"formation energy": -0.492}, "volume_above_measured_percent": -3.0, "magnetic_order": "antiferromagnetic", "vCPU_hours": 0.16, "longest_run": "Our DFT code, revPBE+D3 single point (14 atoms, 686 k-points, spin-polarised): 38 s on 4 vCPUs (Intel Xeon)", "notes_on_the_results": {"notes": ["Its formation energy is from hcp Gd (space group P6_3/mmc, antiferromagnetic in revPBE+D3, unlike the real metal) and α-rhombohedral B (space group R-3m)."]}}, {"method": "rVV10", "program": "VASP 6.6.1", "values": {"formation energy": -0.463}, "volume_above_measured_percent": 0.3, "magnetic_order": "antiferromagnetic, undecided", "notes_on_the_results": {"notes": ["Its formation energy is from hcp Gd (space group P6_3/mmc, antiferromagnetic in rVV10, unlike the real metal) and α-rhombohedral B (space group R-3m)."]}}, {"method": "vdW-DF-cx", "program": "VASP 6.6.1", "values": {"formation energy": -0.465}, "volume_above_measured_percent": -0.5, "magnetic_order": "antiferromagnetic, undecided", "notes_on_the_results": {"notes": ["Its formation energy is from hcp Gd (space group P6_3/mmc, antiferromagnetic in vdW-DF-cx, unlike the real metal) and α-rhombohedral B (space group R-3m)."]}}, {"method": "vdW-DF2", "program": "VASP 6.6.1", "values": {"formation energy": -0.473}, "volume_above_measured_percent": 2.5, "magnetic_order": "antiferromagnetic, undecided", "notes_on_the_results": {"notes": ["Its formation energy is from hcp Gd (space group P6_3/mmc, antiferromagnetic in vdW-DF2, unlike the real metal) and α-rhombohedral B (space group R-3m)."]}}, {"method": "vdW-DF3-opt2", "program": "VASP 6.6.1", "values": {"formation energy": -0.466}, "volume_above_measured_percent": -1.0, "magnetic_order": "antiferromagnetic, undecided", "notes_on_the_results": {"notes": ["Its formation energy is from hcp Gd (space group P6_3/mmc, antiferromagnetic in vdW-DF3-opt2, unlike the real metal) and α-rhombohedral B (space group R-3m)."]}}], "meta-GGAs": [{"method": "LAK", "program": "VASP 6.6.1", "values": {"formation energy": -0.45}, "volume_above_measured_percent": 0.0, "magnetic_order": "antiferromagnetic"}, {"method": "r²SCAN", "program": "our DFT code", "values": {"formation energy": -0.494, "cohesive energy": 6.38}, "volume_above_measured_percent": -0.9, "magnetic_order": "antiferromagnetic", "vCPU_hours": 0.17, "longest_run": "Our DFT code, r²SCAN single point with band energies (14 atoms, 686 k-points, bands at 163 k-points, spin-polarised): 14 s on 16 vCPUs (Intel Xeon)"}, {"method": "r²SCAN", "program": "VASP 6.6.1", "values": {"formation energy": -0.5, "cohesive energy": 6.36}, "volume_above_measured_percent": -0.8, "magnetic_order": "antiferromagnetic"}, {"method": "r²SCAN", "program": "ABINIT 10.8.3", "values": {"formation energy": -0.488}, "volume_above_measured_percent": -0.6, "magnetic_order": "antiferromagnetic"}, {"method": "r²SCAN+D3", "program": "our DFT code", "values": {"formation energy": -0.504}, "volume_above_measured_percent": -2.0, "magnetic_order": "antiferromagnetic", "vCPU_hours": 0.37, "longest_run": "Our DFT code, r²SCAN+D3 relaxation (7 atoms, 9×9×9 k-mesh, spin-polarised, 4 steps): 42 s on 4 vCPUs (Intel Xeon)"}, {"method": "r²SCAN+D4", "program": "our DFT code", "values": {"formation energy": -0.505}, "volume_above_measured_percent": -1.8, "magnetic_order": "antiferromagnetic", "vCPU_hours": 0.29, "longest_run": "Our DFT code, r²SCAN+D4 single point with band energies (14 atoms, 686 k-points, bands at 163 k-points, spin-polarised): 27 s on 16 vCPUs (AMD EPYC)"}, {"method": "r²SCAN+rVV10", "program": "our DFT code", "values": {"formation energy": -0.499, "cohesive energy": 6.51}, "volume_above_measured_percent": -1.3, "magnetic_order": "antiferromagnetic", "vCPU_hours": 0.19, "longest_run": "Our DFT code, r²SCAN+rVV10 relaxation (7 atoms, 9×9×9 k-mesh, spin-polarised, 6 steps): 14 s on 16 vCPUs (Intel Xeon)"}], "hybrid functionals": [{"method": "B3LYP", "program": "our DFT code", "values": {"formation energy": -0.466}, "volume_above_measured_percent": -0.1, "magnetic_order": "antiferromagnetic, undecided", "vCPU_hours": 2.9, "longest_run": "Our DFT code, B3LYP relaxation (14 atoms, 128 k-points, spin-polarised, 4 steps): 3.6 min on 16 vCPUs (AMD EPYC)"}, {"method": "HSE06", "program": "our DFT code", "values": {"formation energy": -0.454}, "volume_above_measured_percent": -1.3, "magnetic_order": "antiferromagnetic, undecided", "vCPU_hours": 2.6, "longest_run": "Our DFT code, HSE06 relaxation (14 atoms, 128 k-points, spin-polarised, 4 steps): 3.1 min on 16 vCPUs (AMD EPYC)"}, {"method": "HSE06+D3", "program": "our DFT code", "values": {"formation energy": -0.491}, "volume_above_measured_percent": -4.1, "magnetic_order": "antiferromagnetic, undecided", "vCPU_hours": 3.0, "longest_run": "Our DFT code, HSE06+D3 relaxation (14 atoms, 128 k-points, spin-polarised, 5 steps): 4.5 min on 16 vCPUs (AMD EPYC)"}, {"method": "HSEsol", "program": "our DFT code", "values": {"formation energy": -0.456}, "volume_above_measured_percent": -2.6, "magnetic_order": "antiferromagnetic, undecided", "vCPU_hours": 3.2, "longest_run": "Our DFT code, HSEsol relaxation (14 atoms, 128 k-points, spin-polarised, 5 steps): 3.6 min on 16 vCPUs (AMD EPYC)"}, {"method": "PBE0", "program": "our DFT code", "values": {"formation energy": -0.448}, "volume_above_measured_percent": -1.5, "magnetic_order": "antiferromagnetic, undecided", "vCPU_hours": 3.5, "longest_run": "Our DFT code, PBE0 relaxation (14 atoms, 128 k-points, spin-polarised, 5 steps): 6.2 min on 16 vCPUs (AMD EPYC)"}, {"method": "r²SCAN0", "program": "our DFT code", "values": {"formation energy": -0.48}, "volume_above_measured_percent": -1.6, "magnetic_order": "antiferromagnetic, undecided", "vCPU_hours": 5.1, "longest_run": "Our DFT code, r²SCAN0 relaxation (14 atoms, 128 k-points, spin-polarised, 5 steps): 11 min on 16 vCPUs (AMD EPYC)", "notes_on_the_results": {"notes": ["Its formation energy is from hcp Gd (space group P6_3/mmc, antiferromagnetic in the lowest state that our search found in r²SCAN0, unlike the real metal) and α-rhombohedral B (space group R-3m)."]}}, {"method": "r²SCANh", "program": "our DFT code", "values": {"formation energy": -0.485}, "volume_above_measured_percent": -1.2, "magnetic_order": "antiferromagnetic, undecided", "vCPU_hours": 2.9, "longest_run": "Our DFT code, r²SCANh relaxation (14 atoms, 128 k-points, spin-polarised, 4 steps): 3.7 min on 16 vCPUs (AMD EPYC)"}]}, "without_a_value": [{"methods": ["SCAN in VASP"], "why": "Our set-up doesn't run it."}, {"methods": ["revTPSS in VASP"], "why": "Our set-up doesn't run it."}, {"methods": ["MS2 in VASP"], "why": "Our set-up doesn't run it."}, {"methods": ["r²SCAN-L in VASP"], "why": "Our set-up doesn't run it."}, {"methods": ["OFR2 in VASP"], "why": "Our set-up doesn't run it."}]}